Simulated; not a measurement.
{"formula": "KNaSnF6", "space_group": "Pna2_1", "property": "relaxed structure and formation energy", "method": {"name": "r²SCAN", "program": "dft", "known_error": "On oxides and halides in our tests, it missed measured formation enthalpies by 0.07 eV per atom and volumes by 1% on average. Its competing phases and elements may have used any of our builds. Put on one zero, their energies agreed within 0.13 meV per atom in nine of ten, but about one magnetic run in fifty ended in another state."}, "notes": ["A learned potential took the relaxation's first steps, and DFT finished it. No distortion of lower symmetry was looked for, except any that an order of spins or orbitals brings, so the crystal may be unstable against one.", "The values with spin–orbit coupling rest on a further run, with no atom moved. All the others leave it out.", "The hull is built from a list of measured and predicted phases of these elements, in the same method. Most of those were relaxed by a learned potential and then loosely by DFT, which in a few left the potential's cell as it was.", "A label such as F1 counts that element's sites, in the structure's order.", "The formation energy is relative to bcc K, bcc Na, grey Sn and F₂ molecules.", "Our list of phases has no other structure of this formula, so none was compared.", "The gap of a halide in r²SCAN is typically 25 to 35% too narrow, by our tests."], "values": {"formation_energy_eV_per_atom": -2.968, "energy_above_hull_meV_per_atom": 0, "cohesive_energy_eV_per_atom": 4.13, "band_gap_eV": 6.42, "gap_is_direct": false, "least_direct_gap_eV": 6.46, "density_g_per_cm3": 3.43, "volume_Å3_per_atom": 15.86, "magnetic_order": "none", "formation_energy_with_spin_orbit_eV_per_atom": -2.965, "band_gap_with_spin_orbit_eV": 6.42, "least_direct_gap_with_spin_orbit_eV": 6.46, "dimensions_of_bonding": 3, "is_polar": true, "nearest_neighbours_Å": {"Sn–F": 1.97, "Na–F": 2.2, "K–F": 2.71}, "neighbours": {"K": "8 F at 2.71 to 2.81 Å", "Na": "6 F at 2.20 to 2.45 Å [NaF₆ octahedron, uneven bonds, angles 70 to 107°]", "Sn": "6 F (4 at 1.97, 1 at 1.99 and 1 at 2.00 Å) [SnF₆ octahedron, angles 86 to 95°]", "F1 and F2": "1 Sn at 1.99 to 2.00 Å, 1 Na at 2.30 to 2.45 Å and 2 K at 2.71 to 2.81 Å", "F3, F4, F5 and F6": "1 Sn at 1.97 Å, 1 Na at 2.20 to 2.27 Å and 1 K at 2.73 to 2.78 Å"}, "shortest_distances_of_other_pairs_Å": {"Na–Sn": 3.4, "K–Na": 3.71, "K–Sn": 3.73}, "lowest_mixture_of_other_formulas": [{"formula": "K2SnF6", "space_group": "P-3m1", "share_of_atoms": 0.5, "formation_energy_eV_per_atom": -2.989, "structure_is_from": "the Materials Project"}, {"formula": "Na2SnF6", "space_group": "P4_2/mnm", "share_of_atoms": 0.5, "formation_energy_eV_per_atom": -2.939, "structure_is_from": "the Materials Project"}], "energy_above_that_mixture_meV_per_atom": -4}, "measured": ["Measured at an unlisted temperature: a = 11.800 Å, b = 6.000 Å and c = 8.125 Å (Koordinatsionnaya Khimiya 18, 129, 1992; COD 1534502). The relaxed volume is 0.7% smaller. In the measured cell, the relaxed fractional coordinates put every atom within 0.05 Å of its measured place.", "Measured: volume 15.98 Å³/atom (diffraction)."], "structure": {"cell": {"a": 11.779, "b": 5.977, "c": 8.11}, "sites": [["K", "4a", 0.0445, 0.0386, 0], ["Na", "4a", 0.1478, 0.5563, 0.2459], ["Sn", "4a", 0.1355, 0.5512, 0.7439], ["F", "4a", 0.0105, 0.2875, 0.282], ["F", "4a", 0.0408, 0.2814, 0.7027], ["F", "4a", 0.125, 0.6497, 0.5129], ["F", "4a", 0.141, 0.4538, 0.9763], ["F", "4a", 0.2092, 0.8342, 0.8069], ["F", "4a", 0.2198, 0.8996, 0.197]], "relaxed_in": "r²SCAN", "before_relaxation": {"source": "a measured one from the Crystallography Open Database", "space_group": "Pna2_1", "cell": {"a": 11.8, "b": 6, "c": 8.125}, "sites": [["K", "4a", 0.0422, 0.0362, 0], ["Na", "4a", 0.1495, 0.5527, 0.2435], ["Sn", "4a", 0.1372, 0.5487, 0.7438], ["F", "4a", 0.0077, 0.2925, 0.2801], ["F", "4a", 0.0444, 0.2812, 0.7021], ["F", "4a", 0.1281, 0.6451, 0.5143], ["F", "4a", 0.1407, 0.4532, 0.9744], ["F", "4a", 0.2095, 0.8276, 0.8052], ["F", "4a", 0.2191, 0.9, 0.2009]]}}, "notes_on_the_results": {"notes": ["Through its 6 F, Na shares an edge with 1 Sn, and corners with 4 Sn. Through its 6 F, Sn shares an edge with 1 Na, and corners with 4 Na. That count leaves out K.", "The relaxed crystal is itself among the listed phases, one from the Materials Project, and the Materials Project or the COD lists a sample in its space group.", "No moments survive from a start with parallel spins.", "The band gap is indirect, from a point near k = (0.5, 0.5, 0.39) to Γ. The least direct gap lies at Γ. Here k is in the reciprocal axes of the conventional cell."]}, "run_times": {"relaxation_and_ground_state": ["The learned potential PET-MAD, first guess at the structure, which DFT may not use (36 atoms): 12 s on 4 vCPUs (AMD EPYC).", "r²SCAN single point, 2 runs (36 atoms): 18 s (12 k-points) and 48 s (16 k-points, spin-polarised) on 4 vCPUs (AMD EPYC).", "r²SCAN single point (36 atoms, 80 k-points): 20 s on 16 vCPUs (AMD EPYC).", "r²SCAN relaxation (36 atoms, 16 k-points, 5 steps): 16 s on 16 vCPUs (AMD EPYC).", "r²SCAN single point with band energies, 3 runs (36 atoms, 16 k-points): from 13 s (bands at 9 k-points) to 29 s (bands at 45 k-points) on 16 vCPUs (AMD EPYC), summing to 62 s.", "r²SCAN+SOC single point with band energies (36 atoms, 12 k-points, bands at 13 k-points): 45 s on 16 vCPUs (AMD EPYC).", "Together these used 43 vCPU-minutes."]}}